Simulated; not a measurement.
{"step": "CH2CHCHC* + O* → CHCHCHC* + OH*", "face": "Ru(10-11)", "about": "Part of a network of reactions for the thermal atomic layer deposition of Ru on itself. The slab was cut from the crystal at rev-vdW-DF2's lattice (a = 2.711, c = 4.276 Å), and is 6.5 Å thick, with its lowest 50% of atoms held. In rev-vdW-DF2 its surface energy is 10% above that of the lowest face that was tried, (0001). In rev-vdW-DF2's tests of this slab with Cl, CO and an adatom, a finer k-mesh than the energies' moved an energy of adsorption by up to 0.02 eV (1.0%), a wider cell (where the site was the same) by 0.008 eV (0.4%), and more held layers by 0.09 eV (4.8%), where the percentages are of those energies' mean size.", "method": "Plane-wave PAW DFT in our DFT code. rev-vdW-DF2 made the structures and vibrations, from starts that learned potentials proposed, and r²SCAN+rVV10, optB88-vdW and RPBE are single points on those structures. optB88-vdW is close kin to rev-vdW-DF2, so their agreement shows little, and RPBE has no dispersion, so it binds large fragments too weakly. A star marks what is adsorbed. Each fragment is alone in its cell on a clean face, where a film that grows is crowded and rough. Energies are electronic, with no zero-point energy unless they say so. The slab is Ru56, with its lowest 28 atoms held, in a cell of 0.93 nm² by 22.5 Å, with a dipole correction. Its k-mesh is 2×2 shifted for structures and 3×3 for energies, which are extrapolated from a Gaussian smearing of 0.2 eV. Each energy had a search for lower electronic states. rev-vdW-DF2's also tested for a magnet, and the other methods have spin only where it found one. Wavenumbers are with the slab held still, so by the reduced mass the stretch of a bond to one of its atoms is too low, by up to about half where that atom is much the lighter. Reactants and products are each at their lowest found, and apart, from runs that aren't among those timed here. Atoms count as bonded within 1.22 times the sum of their covalent radii plus 0.1 Å, and hollows of different stacking aren't told apart.", "search": "The learned potential PET-MAD began 18 scans and 40 guesses with the bonds half made, and refined the lowest, which it also tried at 24 other places. Another learned potential climbed from 32 copies of the lowest tops. DFT tried 3 of the lowest paths, and a lower one may exist. Moves between sites and conformers are taken to be faster than the step. One calculator jumped between all these structures, which is the likely cause of any warning on its trajectory's energy.", "known_errors": ["Against 15 barriers of small molecules on Ru, Rh, Ir and NiAl, derived from measurements (three are those of functionals that match molecular beams, one of them RPBE), the mean absolute error was 0.41 eV (46% of the mean size) in rev-vdW-DF2, 0.50 (55%) in r²SCAN+rVV10, 0.35 (39%) in optB88-vdW and 0.16 (18%) in RPBE. On average rev-vdW-DF2 put the 7 from the gas 0.56 eV (77%) too low, the 5 splittings on the surface 0.29 eV (31%) too low and the 3 recombinations 0.28 eV (22%) too high. In rev-vdW-DF2, 29 differences between them of over 0.2 eV (0.87 on average) were 58% off, and 86% had the right sign. So rev-vdW-DF2 missed our pass mark (0.2 eV and 25%, with differences under 50% off and 85% right in sign). RPBE met it. Trends between faces are barely tested. No measured case had a halogen, a precursor or a large ligand, or was on Mo or a silicide.", "A random 162 steps were searched again on PET-MAD alone, about three times as hard and from another seed. In rev-vdW-DF2 its top was over 0.1 eV lower (about 14% of a typical barrier) in 24, and that much higher in 11. Only 10 of the lower ones were converged saddles that lead to the products, and those were at most 0.5 eV lower.", "As a test of the program alone, VASP made r²SCAN+rVV10 single points on the same structures for 1099 steps of smaller fragments without spin. Its barriers differed from our DFT code's by a mean 0.004 eV (0.6% of their mean size), and by at most 0.03."], "outcome": "The top is a saddle that was converged on DFT's forces, with a negative curvature along its mode. DFT relaxations from its two sides gave the structures before and after it. Those could stop at 0.05 eV/Å, so either may be a shelf and no true minimum.", "top_above_the_reactants_eV": {"rev-vdW-DF2": 1.55, "r²SCAN+rVV10": 1.64, "optB88-vdW": 1.6, "RPBE": 1.61, "range": "0.09 eV, 6% of their mean size (0.09 eV without RPBE)"}, "reaction_energy_eV": {"rev-vdW-DF2": 0.15, "r²SCAN+rVV10": 0.1, "optB88-vdW": 0.21, "RPBE": 0.25, "range": "0.15 eV, 85% of their mean size (0.11 eV without RPBE)", "signs": "agree"}, "rates": {"about": "By transition-state theory, at kT/h over the highest in free energy of the top and the two sides, with no tunnelling, diffusion or count of equivalent paths. Where two fragments meet, a constant is per site, and is to be multiplied by both coverages. The adsorbate's atoms vibrate harmonically on a rigid slab, with imaginary modes and those under 50 cm⁻¹ raised to that, which understates the entropy of what is loosely bound.", "°C": [200, 300, 400], "forward": {"rev-vdW-DF2_zero_point_change_to_the_top_eV": -0.14, "rev-vdW-DF2_prefactor_over_the_top_at_300_°C_per_s": "6.4e+12", "log10_rate_constant_per_s": {"rev-vdW-DF2": [-2.2, 0.5, 2.4], "r²SCAN+rVV10": [-3.1, -0.3, 1.7], "optB88-vdW": [-2.7, 0.1, 2.0], "RPBE": [-2.8, -0.1, 1.9], "range": [0.9, 0.8, 0.7], "range_without_RPBE": [0.9, 0.8, 0.7]}}, "backward": {"rev-vdW-DF2_zero_point_change_to_the_top_eV": -0.11, "rev-vdW-DF2_prefactor_over_the_top_at_300_°C_per_s": "4.1e+12", "log10_rate_constant_per_s": {"rev-vdW-DF2": [-1.1, 1.3, 3.0], "r²SCAN+rVV10": [-2.6, 0.1, 2.0], "optB88-vdW": [-1.0, 1.4, 3.0], "RPBE": [-0.7, 1.7, 3.3], "range": [1.9, 1.6, 1.3], "range_without_RPBE": [1.6, 1.3, 1.0]}}}, "in_rev-vdW-DF2": {"apart": {"CH2CHCHC*": "C to 4 Ru; C to 1 Ru (×2); C to 2 Ru; H to 1 Ru", "O*": "O to 3 Ru", "CHCHCHC*": "C to 4 Ru; C to 1 Ru (×2); C to 3 Ru", "OH*": "O to 3 Ru"}, "along_the_path": {"before": {"eV_against_the_top_on_the_structures_mesh": -1.34, "parting_C6–H7_Å": 1.1, "forming_H7–O9_Å": 2.8, "bonded": "C to 4 Ru; C to 1 Ru (×3); O to 3 Ru"}, "top": {"eV_against_the_top_on_the_structures_mesh": 0.0, "parting_C6–H7_Å": 1.57, "forming_H7–O9_Å": 1.28, "bonded": "C to 4 Ru; C to 1 Ru (×2); C to 2 Ru; H to 1 Ru; O to 3 Ru"}, "after": {"eV_against_the_top_on_the_structures_mesh": -0.75, "parting_C6–H7_Å": 3.14, "forming_H7–O9_Å": 0.97, "bonded": "C to 4 Ru; C to 1 Ru (×2); C to 2 Ru; O to 3 Ru"}}, "at_the_top": {"bonds_to_the_slab_Å": {"C1–Ru(s)": [2.11, 2.13, 2.17, 2.23], "C2–Ru(s)": [2.15], "C4–Ru(s)": [2.22], "C6–Ru(s)": [2.17, 2.19], "H7–Ru(s)": [1.88], "O9–Ru(s)": [2.08, 2.13, 2.15]}, "own_bonds_Å": {"C1–C2": 1.45, "C2–H3": 1.1, "C2–C4": 1.5, "C4–H5": 1.1, "C4–C6": 1.44, "C6–H8": 1.1}, "bader_charge_e": -1.56, "bader_charges_e": {"C1": -0.57, "C2": -0.09, "H3": 0.05, "C4": -0.1, "H5": 0.05, "C6": -0.39, "H7": 0.38, "H8": 0.05, "O9": -0.92}, "work_function_eV": {"clean": 5.2, "with_it": 4.82}, "d_band_centre_of_the_bonded_atoms_when_clean_eV": -1.38, "largest_move_of_a_slab_atom_Å": 0.13, "wavenumbers_cm-1": "1597i 208 236 263 284 327 383 401 447 465 482 519 555 725 783 836 904 995 1072 1133 1174 1250 1277 1441 2966 2968 3027", "structure_Å": "C1 0.00 0.00 0.89; C2 0.87 -0.81 1.73; H3 0.44 -1.59 2.36; C4 2.30 -0.45 2.01; H5 2.49 0.36 2.73; C6 3.34 -1.42 1.80; H7 2.78 -2.89 1.82; H8 4.25 -1.37 2.42; O9 2.41 -4.04 1.40; Ru(s) 1.10 -1.35 -0.34; Ru(s) 1.12 1.36 -0.26; Ru(s) -1.49 1.35 0.08; Ru(s) -1.53 -1.37 0.02; Ru(s) 3.38 -0.01 0.13; Ru(s) 3.39 -2.71 0.06; Ru(s) 1.16 -4.07 -0.25; Ru(s) 3.36 -5.43 0.06"}}, "run_times": ["a search for a fragment's poses with the learned potential PET-MAD (64 atoms): 299 s on 16 vCPUs (Intel Xeon).", "a search for a step's saddles with the learned potential PET-MAD (65 atoms): 1,667 s on 16 vCPUs (Intel Xeon).", "rev-vdW-DF2 search for a saddle and its ends in our DFT code, with the learned potential PET-MAD choosing the steps (65 atoms): 931 s on 16 vCPUs (AMD EPYC).", "rev-vdW-DF2 relaxation of a slab in our DFT code (56 atoms): 27 s on 16 vCPUs (AMD EPYC).", "rev-vdW-DF2 single point on a slab in our DFT code, with a search for lower electronic states, 3 runs (56 to 65 atoms): 19 to 441 s each on 16 vCPUs (AMD EPYC, Intel Xeon).", "r²SCAN+rVV10 single point on a slab in our DFT code, with a search for lower electronic states, 2 runs (56 to 65 atoms): 134 to 155 s each on 16 vCPUs (AMD EPYC).", "optB88-vdW single point on a slab in our DFT code, with a search for lower electronic states, 2 runs (56 to 65 atoms): 38 to 45 s each on 16 vCPUs (AMD EPYC).", "RPBE single point on a slab in our DFT code, with a search for lower electronic states, 2 runs (56 to 65 atoms): 26 to 65 s each on 16 vCPUs (AMD EPYC, Intel Xeon).", "searches for saddles and their ends with a learned potential, and not DFT (65 atoms): 14 s on one shared H100.", "rev-vdW-DF2 force constants of an adsorbate by finite differences in our DFT code, 2 runs (65 atoms): 262 to 363 s each on 16 vCPUs (AMD EPYC)."]}